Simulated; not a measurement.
{"formula": "LaTi2Co2", "space_group": "I4/mmm", "property": "magnetic ground state among collinear orders", "method": {"name": "r²SCAN", "program": "dft", "known_error": "On metals of V to Ni other than oxides and halides in our tests, it told rightly whether a magnet has a net moment or is an antiferromagnet in 82 of 96, made strong magnets' net moments 14% too large on average, and gave moments to 13 of 22 that have no magnetic order. Its competing phases and elements may have used any of our builds. Put on one zero, their energies agreed within 0.13 meV per atom in nine of ten, but about one magnetic run in fifty ended in another state."}, "notes": ["r²SCAN puts the magnetic metals Cr, Fe and Co too low in energy beside many of their compounds, so one that has been made can seem unstable, most of all where that element is among its competing phases."], "structure": {"cell": {"a": 4.191, "c": 10.03}, "sites": [["La", "2a", 0, 0, 0], ["Ti", "4d", 0, 0.5, 0.25], ["Co", "4e", 0, 0, 0.379]], "relaxed_in": "r²SCAN", "starting_structure": "a calculated one from the Alexandria database"}, "values": {"magnetic_order": "none", "kind_of_order_is_decided_in_this_method": true, "net_moment_μB_per_formula_unit": 0.0}, "ground_state": {"method": "r²SCAN", "program": "dft", "energy_above_hull_meV_per_atom": 238}, "notes_on_the_results": {"notes": ["No lower state came from starting with parallel or opposed spins."]}}